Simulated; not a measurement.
{"title": "SbH* → Sb* + H*, bridging the two atoms of one dimer (Si and Si) on Si₀.₅Ge₀.₅(001)-2×1, strained to the lattice of Si (−2.0%)", "sort": "decomposition of an adsorbed fragment", "process": "epitaxy on Si₀.₅Ge₀.₅ from the vapour, or its doping, pretreatment or contamination", "equation": "SbH* → Sb* + H*", "surface": "Si₀.₅Ge₀.₅(001)-2×1, strained to the lattice of Si (−2.0%): rows of dimers, eight to a cell. It is clean but for the reacting site. The site is the two atoms of one dimer (Si and Si), which the group bridges. In the equation, * marks a group on the surface.", "series": [{"series": "decomposition of an adsorbed fragment, as the reaction changes (crystal: Si₀.₅Ge₀.₅; face: (001)-2×1; cover of the other sites: none; strain: that of growth on Si; bridging the two atoms of one dimer (Si and Si))", "what_changes": "the reaction", "here": "SbH* → Sb* + H*"}, {"series": "decomposition of an adsorbed fragment, as the crystal changes (reaction: SbH* → Sb* + H*; face: (001)-2×1; cover of the other sites: none; strain: that of growth on Si; bridging the two atoms of one dimer (Si and Si))", "what_changes": "the crystal", "here": "Si₀.₅Ge₀.₅"}, {"series": "decomposition of an adsorbed fragment, as the site changes (reaction: SbH* → Sb* + H*; crystal: Si₀.₅Ge₀.₅; face: (001)-2×1; cover of the other sites: none; strain: that of growth on Si)", "what_changes": "the site", "here": "bridging the two atoms of one dimer (Si and Si)"}], "method": {"slab": "The slab has 7 atomic layers, and was built, before its strain, at the weighted mean of the r²SCAN+rVV10 lattice constants of Si and Ge. Its atoms are in one fixed random arrangement, apart from the site's, and other arrangements would give other values. Its lowest two layers are held, as is the underside's ending of H. The top's reconstruction and cover were chosen, and weren't tested against others. For this record DFT relaxed all but the 64 held atoms of the slab's 146 (Ge₅₅Si₅₇SbH₃₃), in a periodic cell of 15.37 by 15.37 Å at 90° (2.36 nm²) that is 25 Å high.", "dft": "Plane-wave PAW DFT in our DFT code, with a cutoff of 510 eV (around which the plane waves fade out), the single k-point (0.25, 0.25), Gaussian smearing of 0.02 eV and a dipole correction. Structures were converged on r²SCAN+rVV10's own forces, to 0.03 eV/Å unless a doubt says otherwise, by our optimiser, in which a learned potential only chooses the next point. Each energy is then a single point with a search for lower electronic states, magnetic ones included. The values in HSE06-D3(BJ), rev-vdW-DF2 and RPBE are such single points on r²SCAN+rVV10's structures, and not those methods' own minima or saddles. RPBE has no dispersion term, so can put a state that dispersion binds, as it does a large adsorbed molecule, far too high.", "search": "Paths were searched with the potential PET-MAD (PET-MAD-S 1.6, learned from r²SCAN without spin), with D3(BJ) added. From 4 choices of reacting atoms it relaxed 110 poses with the bonds half made, tried to climb from 5 of them to saddles, and drove the bonds from 10 other starts, and found 14 paths, repeats included. The choices were of these sorts: the group's H moves to a surface Ge atom that is two bonds from its site; the group's H moves to a surface Si atom that is two bonds from its site. 5 of the lowest paths were then tried in DFT. The record gives one that runs downhill from the gas if there is one, and otherwise the lowest, preferring those without side reactions. Each saddle has a negative curvature in DFT, and was followed down on both sides. A lower path, or another reaction altogether, may exist. For the product, DFT also began from a like step's form, with this step's elements put in and relaxed on a learned potential.", "zero_point_terms": "They are harmonic, from the vibrations of 8 atoms at and around the reacting bonds, with all the others held. Each is for r²SCAN+rVV10's own states, and needn't suit a method whose value is between others.", "warnings": "The optimiser's points go through the program's interface for dynamics, which can warn of a trajectory's energy whenever the search jumps to an unrelated structure. A real change of electronic state at a given structure shows against its single point, and is then listed as a doubt."}, "known_errors": ["This sort of step missed our check against measurements. Against a barrier that we estimated from the measured lifetime of SiH₃ on Si(001) and an assumed prefactor, with zero-point terms added and the lowest of our mechanisms, r²SCAN+rVV10 was 0.34 eV too low (36% of its size). On the same structures the error was 0.34 eV (37%) in HSE06-D3(BJ), 0.53 eV (56%) in rev-vdW-DF2, 0.40 eV (43%) in RPBE.", "In 94 random steps of this kind, a second search with two to four times the tries found a path more than 0.1 eV lower, or one with no barrier, in 6, where barriers averaged 1.0 eV. Six slower ones hadn't ended, and neither search can find a mechanism that wasn't among its routes.", "On our structures, mostly of non-metals, VASP's single points repeated 133 of r²SCAN+rVV10's barriers to 0.008 eV on average (1% of their mean size), and 159 reaction energies to 0.012 eV (1%). A finer k-mesh moved such values by under 0.01 eV on average (under 1%), and by 0.17 eV at most.", "Energies are electronic ones, extrapolated to no smearing, with no zero-point, thermal or entropy terms and no spin–orbit coupling. They hold for this slab and coverage, and the slab's size wasn't varied for this case."], "doubts": ["Some of these results are doubtful; see the notes after them."], "reacting_bonds": {"site_and_mechanism": "the group's H moves to a surface Si atom that is two bonds from its site", "bonds_to_form": ["H146–Si15"], "bonds_to_break": ["Sb145–H146"]}, "outcome": "One saddle was found on the path.", "values": [{"quantity": "barrier", "definition": "The energy of the saddle less that of the surface before the step.", "eV": {"r²SCAN+rVV10": 0.33, "HSE06-D3(BJ)": 0.49, "rev-vdW-DF2": 0.31, "RPBE": 0.32}, "agreement": "The slab's 3 methods with dispersion span 0.18 eV, or 55% of r²SCAN+rVV10's value.", "zero_point_term_to_add_eV": {"r²SCAN+rVV10": -0.05}}, {"quantity": "reverse barrier", "definition": "The energy of the saddle less that of the path's end.", "eV": {"r²SCAN+rVV10": 0.57, "HSE06-D3(BJ)": 0.61, "rev-vdW-DF2": 0.49, "RPBE": 0.51}, "agreement": "The slab's 3 methods with dispersion span 0.12 eV, or 21% of r²SCAN+rVV10's value.", "zero_point_term_to_add_eV": {"r²SCAN+rVV10": -0.09}}, {"quantity": "reaction energy", "definition": "The energy of the path's end less that of the surface before the step. It's negative where the step releases energy. The product is the minimum in which this path ends, and may not be the lowest.", "eV": {"r²SCAN+rVV10": -0.24, "HSE06-D3(BJ)": -0.12, "rev-vdW-DF2": -0.18, "RPBE": -0.19}, "agreement": "The slab's 3 methods with dispersion agree on the sign, and span 0.12 eV, or 50% of r²SCAN+rVV10's value. RPBE, without dispersion, has the same sign as r²SCAN+rVV10.", "zero_point_term_to_add_eV": {"r²SCAN+rVV10": 0.04}}, {"quantity": "reaction energy to the lowest product found", "definition": "The same equation's energy, to the lowest product found, which DFT relaxed from a form that this or a like step had reached. This case's series take this value. In it Si15 is bonded to H146, Si31, Si27 and Ge16; Sb145 is bonded to Si12 and Si11; H146 is bonded to Si15. It has unpaired, opposed spins, unlike the path's end.", "eV": {"r²SCAN+rVV10": -0.52, "HSE06-D3(BJ)": -0.4, "rev-vdW-DF2": -0.28, "RPBE": -0.33}, "agreement": "The slab's 3 methods with dispersion agree on the sign, and span 0.24 eV, or 46% of r²SCAN+rVV10's value. RPBE, without dispersion, has the same sign as r²SCAN+rVV10."}], "rate_constants": {"about": "log₁₀ of rates in s⁻¹ over one saddle at one site, by harmonic transition-state theory. Each takes its method's energies, and r²SCAN+rVV10's quantum vibrations of the atoms that the zero-point terms cover, with those under 50 cm⁻¹ raised to that. The spread is that of the methods with dispersion. It isn't the whole error, since tunnelling, other paths, anharmonic motion and the other atoms' entropy are left out. None is given where a barrier is too low for the theory, or from a molecule that the method binds by under 3kT. They haven't been checked against measurements, and aren't rates of growth or etching.", "tables": [{"of": "From the surface before the step over the saddle.", "rates": [{"celsius": 400, "log10_per_second": {"r²SCAN+rVV10": 10.5, "HSE06-D3(BJ)": 9.3, "rev-vdW-DF2": 10.6, "RPBE": 10.6}, "spread_in_decades": 1.3}, {"celsius": 600, "log10_per_second": {"r²SCAN+rVV10": 11.0, "HSE06-D3(BJ)": 10.1, "rev-vdW-DF2": 11.1, "RPBE": 11.0}, "spread_in_decades": 1.0}, {"celsius": 800, "log10_per_second": {"r²SCAN+rVV10": 11.3, "HSE06-D3(BJ)": 10.5, "rev-vdW-DF2": 11.4, "RPBE": 11.4}, "spread_in_decades": 0.9}, {"celsius": 1000, "log10_per_second": {"r²SCAN+rVV10": 11.5, "HSE06-D3(BJ)": 10.9, "rev-vdW-DF2": 11.6, "RPBE": 11.6}, "spread_in_decades": 0.7}]}, {"of": "Backwards from the path's end over the saddle.", "rates": [{"celsius": 400, "log10_per_second": {"r²SCAN+rVV10": 9.2, "HSE06-D3(BJ)": 8.9, "rev-vdW-DF2": 9.8, "RPBE": 9.7}, "spread_in_decades": 0.9}, {"celsius": 600, "log10_per_second": {"r²SCAN+rVV10": 10.1, "HSE06-D3(BJ)": 9.8, "rev-vdW-DF2": 10.6, "RPBE": 10.4}, "spread_in_decades": 0.8}, {"celsius": 800, "log10_per_second": {"r²SCAN+rVV10": 10.6, "HSE06-D3(BJ)": 10.4, "rev-vdW-DF2": 11.0, "RPBE": 10.9}, "spread_in_decades": 0.6}, {"celsius": 1000, "log10_per_second": {"r²SCAN+rVV10": 11.0, "HSE06-D3(BJ)": 10.9, "rev-vdW-DF2": 11.4, "RPBE": 11.3}, "spread_in_decades": 0.5}]}]}, "notes": ["Some of this surface's bare mixed dimers have Si up, as a row's tilts were started alternating. ", "HSE06-D3(BJ)'s values are less sure, since the program warned of the surface before the step, the saddle and the path's end (dispersion reference change)."], "states": {"about": "All of these are r²SCAN+rVV10's, unless a key names another method. An atom's number is its place in the cell, and a bonded neighbour is any atom within about 1.3 times the sum of the covalent radii, which at a saddle can be a mere contact. Energies count from the surface before the step, with any arriving gas far away. An imaginary wavenumber is from DFT's curvature along a direction that the optimiser's model gave, so its size is a lower limit. Stiff vibrations are the harmonic ones above 1300 cm⁻¹, of the atoms around the reacting bonds alone. Bader's charges are left out where their basins were doubtful, and on a slab with covalent bonds between like atoms, where their signs can mislead. Löwdin's are on another scale, and are too positive by the electrons that their orbitals miss, as their mean shows. A slab's gap and edges are those of the whole thin slab at its k-points, surface states and underside included, so they aren't the material's own. Those points omit Γ, so they can overstate even the slab's gap, and serve only to compare states. The dipole is the whole cell's, and is positive where its positive end is on top.", "in_order": [{"state": "the surface before the step", "is": "a minimum", "energy_eV": 0.0, "lengths_Å": {"H146–Si15": 3.12, "Sb145–H146": 1.72}, "stiff_vibrations_per_cm": [1870], "bonded_neighbours_Å": {"Si15": "Si31 2.38, Si27 2.38, Ge16 2.39", "Sb145": "H146 1.72, Si12 2.59, Si11 2.63", "H146": "Sb145 1.72"}, "loewdin_charges_e": {"Si15": -0.11, "Sb145": 0.2, "H146": -0.05, "mean of all atoms": 0.04}, "gap_eV": {"r²SCAN+rVV10": 0.8, "HSE06-D3(BJ)": 1.18}, "band_edges_from_the_vacuum_eV": {"r²SCAN+rVV10": {"highest_filled": -5.16, "lowest_empty": -4.36}, "HSE06-D3(BJ)": {"highest_filled": -5.3, "lowest_empty": -4.12}}, "dipole_e_Å": -0.08}, {"state": "the path's start", "is": "a minimum", "energy_eV": 0.0, "lengths_Å": {"H146–Si15": 3.13, "Sb145–H146": 1.72}}, {"state": "the saddle", "is": "a saddle", "energy_eV": 0.33, "lengths_Å": {"H146–Si15": 1.7, "Sb145–H146": 2.2}, "angles_deg": {"Sb145–H146–Si15": 147}, "imaginary_wavenumber_per_cm": 490, "bonded_neighbours_Å": {"Si15": "H146 1.70, Si27 2.35, Si31 2.41, Ge16 2.40", "Sb145": "Si12 2.57, Si11 2.57", "H146": "Si15 1.70"}, "loewdin_charges_e": {"Si15": 0.01, "Sb145": 0.08, "H146": -0.03, "mean of all atoms": 0.04}, "gap_eV": {"r²SCAN+rVV10": 0.63, "HSE06-D3(BJ)": 0.92}, "dipole_e_Å": -0.13}, {"state": "the path's end", "is": "a minimum", "energy_eV": -0.24, "lengths_Å": {"H146–Si15": 1.49, "Sb145–H146": 4.1}, "stiff_vibrations_per_cm": [2186], "bonded_neighbours_Å": {"Si15": "H146 1.49, Si27 2.34, Si31 2.34, Ge16 2.42", "Sb145": "Si12 2.49, Si11 2.53", "H146": "Si15 1.49"}, "loewdin_charges_e": {"Si15": 0.2, "Sb145": -0.09, "H146": -0.03, "mean of all atoms": 0.04}, "gap_eV": {"r²SCAN+rVV10": 0.22, "HSE06-D3(BJ)": 0.53}, "dipole_e_Å": -0.27}]}, "structures": {"about": "Positions in Å of the reacting groups and the atoms that hold them, with the vacuum along +z. The slab is periodic in its plane, so two bonded atoms may be printed a cell apart. The minima and saddles are r²SCAN+rVV10's.", "the path's start": "Si11 8.37 7.74 15.19; Si12 10.72 7.75 15.21; Si15 8.22 11.55 15.60; Ge16 10.50 11.63 14.89; Si27 7.84 9.74 14.09; Si31 7.83 13.31 14.06; Sb145 9.56 7.72 17.53; H146 9.55 9.45 17.50", "the saddle": "Si11 8.33 7.73 15.19; Si12 10.68 7.85 15.31; Si15 8.40 11.37 15.49; Ge16 10.68 11.64 14.83; Si27 7.83 9.66 13.98; Si31 7.80 13.28 14.15; Sb145 9.36 8.34 17.46; H146 8.72 10.34 16.80", "the path's end": "Si11 8.38 7.75 15.36; Si12 10.75 7.72 15.39; Si15 8.36 11.54 15.26; Ge16 10.75 11.55 14.89; Si27 7.79 9.61 14.08; Si31 7.79 13.42 13.99; Sb145 9.58 7.93 17.58; H146 7.99 11.61 16.70"}, "notes_on_the_results": {"doubts": ["The program warned of the lowest product in HSE06-D3(BJ) (dispersion reference change)."]}, "run_times": ["relaxations with the learned potential PET-MAD and D3(BJ) (146 atoms): 57 s on 8 vCPUs (AMD EPYC).", "r²SCAN+rVV10 relaxation in our DFT code, with the learned potential PET-MAD choosing the steps, 16 runs (146 atoms): 61 to 1,009 s each on 16 vCPUs (AMD EPYC, AMD EPYC 9755, Intel Xeon).", "r²SCAN+rVV10 single point in our DFT code, with a search for lower electronic states, 19 runs (146 atoms): 115 to 1,326 s each on 16 vCPUs (AMD EPYC, AMD EPYC 9755, Intel Xeon).", "search for the step's paths with the learned potential PET-MAD and D3(BJ) (146 atoms): 2,282 s on 16 vCPUs (AMD EPYC).", "r²SCAN+rVV10 search for saddles and their ends in our DFT code, with the learned potential PET-MAD choosing the steps (146 atoms): 1,469 s on 16 vCPUs (AMD EPYC).", "rev-vdW-DF2 single point in our DFT code, with a search for lower electronic states, 2 runs (146 atoms): 207 to 567 s each on 16 vCPUs (AMD EPYC 9755, Intel Xeon).", "RPBE single point in our DFT code, with a search for lower electronic states, 2 runs (146 atoms): 120 to 433 s each on 16 vCPUs (AMD EPYC, AMD EPYC 9755).", "HSE06-D3(BJ) single point in our DFT code, with a search for lower electronic states, 2 runs (146 atoms): 31 to 32 s each on one H100.", "rev-vdW-DF2 single points on 2 structures in our DFT code, with a search for lower electronic states (146 atoms): 264 s on 16 vCPUs (AMD EPYC).", "RPBE single points on 2 structures in our DFT code, with a search for lower electronic states (146 atoms): 221 s on 16 vCPUs (AMD EPYC).", "HSE06-D3(BJ) single points on 2 structures in our DFT code, with a search for lower electronic states (146 atoms): 60 s on one H100.", "r²SCAN+rVV10 force constants by finite differences in our DFT code, 3 runs (146 atoms): 886 to 918 s each on 16 vCPUs (AMD EPYC).", "search for the lowest product with the learned potential PET-MAD and D3(BJ) (146 atoms): 301 s on 16 vCPUs (Intel Xeon)."]}